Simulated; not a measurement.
{"formula": "C18H12N6O4Zn", "space_group": "C2", "property": "dielectric response", "method": {"name": "r²SCAN perturbation theory for the field, and r²SCAN+rVV10 finite displacements for the vibrations, at 0 K", "program": "dft", "known_error": "In our tests against measurements, in r²SCAN, electronic permittivities of main-group and closed-shell compounds were typically 4% too high (65 crystals), but no tested crystal was molecular or hydrogen-bonded."}, "notes": ["Harmonic stretches of bonds to H lie several per cent above the real ones.", "The indices and the reflectance, at normal incidence, hold well below the gap and above the vibrations, and the polarisability is by Clausius and Mossotti's relation. A single permittivity is a mean over directions, and the single index and the reflectance follow from the mean electronic permittivity. The principal indices are listed lowest first, and the birefringence is their spread.", "Tensors have x along a and y in the plane of a and b, and a Born tensor is that of the atom at its site's listed position, with a row for each direction of the field. An element's sites are numbered in the structure's order.", "The listed frequencies are harmonic, at Γ and transverse, with each degenerate set given once. Stability away from Γ wasn't calculated.", "The remaining notes are on the crystal's structure and ground state.", "The gap in r²SCAN+rVV10 is typically 20 to 30% too narrow, by our tests."], "caution": "Some of these results are doubtful; see the notes after them.", "structure": {"cell": {"a": 13.06, "b": 7.882, "c": 8.172, "beta": 94.35}, "sites": [["Zn", "2a", 0, -0.001, 0], ["C", "4c", 0.0907, 0.2446, 0.2424], ["C", "4c", 0.0887, 0.8967, 0.7168], ["C", "4c", 0.1166, 0.5906, 0.6458], ["C", "4c", 0.1183, 0.7614, 0.6012], ["C", "4c", 0.1314, 0.4655, 0.5309], ["C", "4c", 0.1404, 0.8066, 0.4428], ["C", "4c", 0.1469, 0.5144, 0.3709], ["C", "4c", 0.1545, 0.6835, 0.326], ["C", "4c", 0.1964, 0.3883, 0.1051], ["O", "4c", 0.0603, 0.8422, 0.8549], ["O", "4c", 0.0907, 0.0477, 0.6753], ["N", "4c", 0.1036, 0.1636, 0.1051], ["N", "4c", 0.148, 0.3874, 0.2479], ["N", "4c", 0.1714, 0.2539, 0.0174], ["H", "4c", 0.0385, 0.2057, 0.3318], ["H", "4c", 0.1013, 0.5569, 0.7701], ["H", "4c", 0.13, 0.3324, 0.5646], ["H", "4c", 0.1422, 0.9398, 0.4114], ["H", "4c", 0.1674, 0.7179, 0.2008], ["H", "4c", 0.2483, 0.4878, 0.0736]], "relaxed_in": "r²SCAN+rVV10", "starting_structure": "a measured one from the Crystallography Open Database"}, "values": {"static_permittivity": null, "electronic_permittivity": 2.87, "ionic_permittivity": null, "refractive_index": 1.7, "principal_refractive_indices": [1.49, 1.776, 1.801], "birefringence": 0.311, "reflectance_below_the_gap": 0.067, "electronic_polarisability_Å3_per_formula_unit": 38.5, "static_permittivity_tensor": null, "electronic_permittivity_tensor": [[2.32, 0, -0.29], [0, 3.25, 0], [-0.29, 0, 3.05]], "born_charges_e": [{"site": "Zn", "mean": 2.29, "tensor": [[1.92, 0, -0.28], [0, 2.25, 0], [-0.13, 0, 2.7]]}, {"site": "C1", "mean": 0.39, "tensor": [[0.07, 0.11, 0.16], [0.14, 0.79, 0.32], [0.18, 0.63, 0.3]]}, {"site": "C2", "mean": 1.81, "tensor": [[0.72, -0.01, -0.74], [-0.25, 2.36, 0.49], [-0.82, -0.02, 2.35]]}, {"site": "C3", "mean": -0.01, "tensor": [[-0.12, -0.03, -0.08], [0.08, 0, -0.03], [-0.04, 0.13, 0.09]]}, {"site": "C4", "mean": -0.33, "tensor": [[-0.05, 0.12, 0.16], [0.06, -0.48, -0.43], [0.14, -0.33, -0.48]]}, {"site": "C5", "mean": -0.19, "tensor": [[-0.17, -0.03, 0.06], [-0.03, -0.09, -0.11], [0.03, -0.09, -0.32]]}, {"site": "C6", "mean": 0.0, "tensor": [[-0.14, 0.09, -0.01], [-0.04, 0.15, 0.16], [-0.03, -0.1, 0]]}, {"site": "C7", "mean": 0.53, "tensor": [[0.03, -0.03, -0.04], [0.06, 0.8, 0.55], [0.04, 0.49, 0.74]]}, {"site": "C8", "mean": -0.16, "tensor": [[-0.11, -0.06, -0.03], [-0.03, -0.35, -0.17], [-0.05, -0.15, 0]]}, {"site": "C9", "mean": 0.39, "tensor": [[0.19, -0.08, -0.16], [-0.13, 0.12, 0.55], [-0.24, 0.13, 0.85]]}, {"site": "O1", "mean": -1.51, "tensor": [[-1.02, 0.05, 0.65], [0.16, -1.15, -0.27], [0.73, -0.12, -2.36]]}, {"site": "O2", "mean": -1.33, "tensor": [[-0.84, 0.05, 0.15], [0.24, -2.11, -0.06], [0.22, 0.15, -1.03]]}, {"site": "N1", "mean": -0.72, "tensor": [[-0.47, -0.04, -0.02], [-0.01, -0.9, -0.38], [-0.07, -0.51, -0.81]]}, {"site": "N2", "mean": -0.55, "tensor": [[-0.16, -0.14, 0.08], [-0.2, -0.74, -0.49], [-0.03, -0.57, -0.73]]}, {"site": "N3", "mean": -0.54, "tensor": [[-0.32, 0.07, -0.08], [-0.03, -0.63, -0.42], [-0.04, -0.16, -0.68]]}, {"site": "H1", "mean": 0.32, "tensor": [[0.38, 0.14, -0.03], [0.21, 0.43, -0.1], [-0.02, -0.07, 0.15]]}, {"site": "H2", "mean": 0.11, "tensor": [[0.15, -0.01, 0.04], [-0.01, 0.14, 0.04], [0.07, 0.02, 0.04]]}, {"site": "H3", "mean": 0.16, "tensor": [[0.22, 0.02, 0.01], [-0.01, 0.13, -0.05], [-0.02, -0.06, 0.13]]}, {"site": "H4", "mean": 0.11, "tensor": [[0.18, -0.02, 0.02], [0.03, 0.02, 0.02], [0.04, 0.03, 0.13]]}, {"site": "H5", "mean": 0.13, "tensor": [[0.22, 0, 0.01], [-0.02, 0.13, -0.02], [-0.03, 0, 0.05]]}, {"site": "H6", "mean": 0.26, "tensor": [[0.26, 0.07, -0.02], [0.04, 0.27, -0.12], [-0.01, -0.17, 0.23]]}], "infrared_active_frequencies_cm-1": [15, 66, 73, 78, 79, 88, 102, 108, 116, 117, 133, 137, 147, 152, 172, 181, 183, 184, 203, 212, 224, 224, 282, 299, 353, 357, 366, 368, 422, 434, 456, 460, 512, 513, 533, 538, 603, 608, 640, 641, 670, 671, 692, 694, 712, 713, 729, 731, 788, 794, 845, 847, 851, 852, 873, 876, 888, 891, 902, 904, 984, 984, 984, 988, 998, 1003, 1007, 1008, 1031, 1032, 1048, 1052, 1111, 1113, 1126, 1127, 1150, 1152, 1200, 1201, 1228, 1229, 1254, 1256, 1300, 1302, 1328, 1330, 1365, 1374, 1380, 1385, 1395, 1397, 1448, 1449, 1486, 1486, 1528, 1530, 1548, 1552, 1601, 1609, 1634, 1636, 1638, 1647, 3155, 3155, 3174, 3174, 3187, 3187, 3201, 3201, 3225, 3227, 3232, 3232], "permittivity_that_each_adds": null, "other_optical_frequencies_cm-1": [], "highest_polar_longitudinal_frequency_cm-1": 3232}, "ground_state": {"method": "r²SCAN+rVV10", "program": "dft", "energy_above_hull_meV_per_atom": 240, "magnetic_order": "none"}, "notes_on_the_results": {"notes": ["Light that passes straight through the layers has indices of 1.751 and 1.801, which differ by 0.050.", "The static permittivity is too unsure to count as a result. A polar vibration, at 15 cm⁻¹, is too near zero to tell whether the crystal would distort, since for such a vibration a real frequency under 39 cm⁻¹ can't be told from an imaginary one. As calculated, the static permittivity would be 3.89 along b, and from 3.18 to 15.0 in the plane of a and c, with a mean of 7.37. The polar vibrations' mean frequency, weighted by what each adds and taken over inverse squares, is only roughly 16 cm⁻¹.", "The lowest optical vibration's kinetic energy is 45% O, 36% C and 11% N, and the highest one's 90% H.", "The remaining notes are on the crystal's structure and ground state.", "Its volume ends 5% smaller than in the measured structure from which it began. The calculation leaves out thermal and zero-point expansion."]}, "run_times": {"this_property": ["r²SCAN+rVV10 finite-difference Γ-point phonons with their ground state (41 atoms, 24 k-points): 20 min on 16 vCPUs (Intel Xeon).", "r²SCAN DFPT permittivity and Born charges with their ground state (41 atoms, 24 k-points, further k-points of its own for the field's response): 34 s on 16 vCPUs (Intel Xeon).", "Together these used 5.4 vCPU-hours."]}}